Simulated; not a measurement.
{"formula": "Na4Sc3SbSe8", "space_group": "R-3m", "property": "electric field gradients and quadrupole couplings", "method": {"name": "r²SCAN", "program": "dft", "known_error": "In our tests on 74 crystals, 83 quadrupole couplings of various elements lay typically 10% from the measured ones, and within 25% four times in five, though small ones can be far off."}, "notes": ["The gradients are for atoms at rest. Vzz is the tensor's principal value of largest size. A coupling is the size of eQVzz/h, for the isotope's tabulated quadrupole moment Q (Stone, IAEA, INDC(NDS)-0833, 2021). A site's number counts its element's sites in the structure's order.", "Spin–orbit coupling is left out, which can move the gradients at and beside Sb. In our tests it moved some heavy elements' by next to nothing, and Bi's in Bi₂Se₃ by over half.", "The remaining notes are on the crystal's structure and ground state.", "The gap in r²SCAN is typically 20 to 30% too narrow, by our tests."], "values": {"sites": {"Na1": {"Vzz_1e21_V_per_m2": -0.25, "asymmetry": 0.0, "isotope": "23Na", "quadrupole_coupling_size_MHz": 0.625, "highest_NQR_line_MHz": 0.313}, "Na2": {"Vzz_1e21_V_per_m2": -0.2, "asymmetry": 0.01, "isotope": "23Na", "quadrupole_coupling_size_MHz": 0.514, "highest_NQR_line_MHz": 0.257}, "Sc": {"Vzz_1e21_V_per_m2": 0.46, "asymmetry": 0.14, "isotope": "45Sc", "quadrupole_coupling_size_MHz": 2.44, "highest_NQR_line_MHz": 0.521}, "Sb": {"Vzz_1e21_V_per_m2": -2.16, "asymmetry": 0.0, "Vzz_axis": "along c", "isotope": "121Sb", "quadrupole_coupling_size_MHz": 28.4, "highest_NQR_line_MHz": 8.51}, "Se1": {"Vzz_1e21_V_per_m2": -1.33, "asymmetry": 0.0}, "Se2": {"Vzz_1e21_V_per_m2": 11.9, "asymmetry": 0.11}}}, "structure": {"cell": {"a": 7.982, "c": 20.652}, "sites": [["Na", "3a", 0, 0, 0], ["Na", "9e", 0.5, 0, 0], ["Sc", "9d", 0.5, 0, 0.5], ["Sb", "3b", 0, 0, 0.5], ["Se", "6c", 0, 0, 0.2396], ["Se", "18h", 0.1613, 0.8387, 0.0927]], "relaxed_in": "r²SCAN", "starting_structure": "a calculated one from the Alexandria database"}, "ground_state": {"method": "r²SCAN", "program": "dft", "energy_above_hull_meV_per_atom": 12, "magnetic_order": "none"}, "notes_on_the_results": {"notes": ["By Löwdin's projections, Sb's p orbital along the axis of Vzz holds 0.80 electrons, and the two across it 0.77 each on average. These counts move charge from anions to cations, so they compare only between sites with like neighbours, and to about 0.03 electron. In our tests an imbalance of under 0.2 electron followed the gradient poorly."]}, "run_times": {"this_property": ["r²SCAN single point with electric field gradients (16 atoms, 5×5×5 k-mesh): 14 s on 4 vCPUs (Intel Xeon).", "r²SCAN single point (16 atoms, 5×5×5 k-mesh): 20 s on 4 vCPUs (Intel Xeon).", "Together these used 2.3 vCPU-minutes."]}}